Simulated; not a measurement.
{"formula": "Ba3Y4O9", "space_group": "R32", "property": "Seebeck coefficient against doping and temperature", "of": {"carriers": "holes"}, "method": {"name": "Boltzmann equation at a constant relaxation time, on HSE06's bands with spin–orbit coupling, as our own script fitted them to its levels and r²SCAN's", "program": "The DFT code and BoltzTraP2 26.3.1", "known_error": "In our only tests with gaps over 1 eV in r²SCAN, on three oxides and TiCoSb, whose gaps reach 2.2 eV, it fell short of all 14 measured coefficients, typically by a third. Our checks add no k-points between the lines that a note describes, so a value can occasionally be off by several times what they show, above all where many bands cross near an edge, as in a supercell."}, "notes": ["Each mass is that of one parabolic band with as many holes and the same conductivity or Seebeck coefficient.", "The values without an axis are for grains of all orientations side by side.", "While one sign of carrier conducts, the coefficient depends on how the relaxation time changes with energy, and not on its length. The second set of values has scattering in proportion to the density of states, which in doped crystals missed measurements by more, nearly always falling short, and sometimes had the wrong sign.", "Doping only moves the Fermi level in the static crystal's bands, which is crude at 10²¹ per cm³. Phonon drag and polarons are left out, and whether the crystal can be so doped or so heated isn't calculated.", "The remaining notes are on the crystal's structure and ground state.", "The gap in r²SCAN is typically 20 to 30% too narrow, by our tests."], "caution": "Some of these results are doubtful; see the notes after them.", "structure": {"cell": {"a": 6.096, "c": 25.438}, "sites": [["Ba", "3a", 0, 0, 0], ["Ba", "6c", 0, 0, 0.4169], ["Y", "6c", 0, 0, 0.1565], ["Y", "6c", 0, 0, 0.2819], ["O", "9d", 0.4357, 0, 0], ["O", "18f", 0.0138, 0.5694, 0.4437]], "relaxed_in": "r²SCAN", "starting_structure": "a calculated one from the Materials Project"}, "values": {"net_doping_per_cm3": [1e+18, 1e+19, 1e+20, 1e+21], "seebeck_coefficient_microvolt_per_K": {"300 K": [714, 517, 326, 162], "600 K": [825, 627, 429, 236], "900 K": [877, 678, 480, 285]}, "seebeck_coefficient_with_scattering_by_density_of_states_microvolt_per_K": {"300 K": [574, 376, 183, 17], "600 K": [711, 512, 315, 127], "900 K": [784, 585, 387, 196]}, "seebeck_coefficient_by_axis_microvolt_per_K": {"a": {"300 K": [723, 525, 334, 164], "600 K": [829, 630, 432, 239], "900 K": [882, 684, 485, 290]}, "c": {"300 K": [705, 508, 318, null], "600 K": [null, null, null, null], "900 K": [null, null, null, null]}}, "conductivity_over_relaxation_time_1e18_per_ohm_m_s": {"300 K": [0.0049, 0.049, 0.46, 3.5], "600 K": [0.0024, 0.024, 0.23, 2.1], "900 K": [null, null, null, null]}, "conductivity_over_relaxation_time_by_axis_1e18_per_ohm_m_s": {"a": {"300 K": [0.0039, 0.038, 0.37, 2.8], "600 K": [0.0019, 0.019, 0.19, 1.7], "900 K": [0.0014, 0.014, 0.14, 1.4]}, "c": {"300 K": [0.0071, 0.071, 0.66, null], "600 K": [null, null, null, null], "900 K": [null, null, null, null]}}, "fermi_level_below_the_valence_band_top_eV": {"300 K": [-0.14, -0.08, -0.02, 0.04], "600 K": [-0.38, -0.26, -0.14, -0.01], "900 K": [-0.63, -0.45, -0.27, -0.09]}, "conductivity_mass_in_electron_masses": {"300 K": [5.7, 5.7, 6.1, 8.2], "600 K": [12, 12, 12, 13], "900 K": [null, null, null, null]}, "seebeck_mass_in_electron_masses": {"300 K": [5.5, 5.6, 5.8, 6.8], "600 K": [6.5, 6.5, 6.5, 6.5], "900 K": [6.5, 6.5, 6.5, 6.5]}, "highest_power_factor_over_relaxation_time_1e10_W_per_m_K2_s": {"300 K": 9.1, "600 K": 12, "900 K": null}, "doping_at_that_power_factor_per_cm3": {"300 K": 9e+20, "600 K": 1e+21, "900 K": null}, "seebeck_coefficient_at_that_power_factor_microvolt_per_K": {"300 K": 170, "600 K": 236, "900 K": null}, "gap_of_these_bands_eV": 4.79}, "ground_state": {"method": "r²SCAN", "program": "dft", "energy_above_hull_meV_per_atom": 24, "magnetic_order": "none"}, "notes_on_the_results": {"notes": ["The holes are so heavy that they may hop rather than move in bands, which the calculation assumes.", "The bands are r²SCAN's, corrected by a fit to HSE06's own levels at 34 k-points. Near the edges the fit misses a point that is left out of it by about 3 meV, on average.", "The bands have a gap of 4.79 eV, against a gap of 3.88 eV in r²SCAN with spin–orbit coupling.", "Within 0.3 eV of their top, the valence bands have maxima at Γ (one valley), at a point near k = (0.14, 0.43, 1) (2 valleys, with one spin, 0.12 eV lower), at a point near k = (0.14, 0.43, 1) (one valley, with one spin, 0.12 eV lower), at a point near k = (0.13, 0.13, 0) (one valley, 0.20 eV lower) and further off at other points. Here k is in the reciprocal axes of the conventional cell. Valleys with a barrier of under 15 meV between them count as one. Where the coupling parts the spins, a valley that is named for a point may lie beside it. Where two bands cross, the interpolation can make the crossing look like a valley.", "The sums count the calculated bands' states within 1.2 eV of the band edges, with BoltzTraP2's limit on the Fermi function's argument (fd._FD_XMAX) set to 60. For the second set, our script finds the mean squared velocity at each energy in bins of 0.005 meV, on up to eight randomly shifted k-meshes.", "BoltzTraP2 interpolated the bands from 297 k-points that symmetry leaves distinct, and misses further points near the edges by about 2 meV. The crystal's lattice planes lie up to 8.5 Å apart, so each k-point near a band edge was put on a line of 16 across the zone, at right angles to those planes. As a check, the sums were repeated with lines of half as many, and with a Fourier series that is smoother from one line to the next, each time with other random shifts. That changes the given tables of Seebeck coefficients and conductivities by 5% or less, with a coefficient's size taken as at least 86 μV/K and at most 500. Any that it changes by over 5%, or doesn't give, is null, as is an axis's coefficient wherever its conductivity is. So is any mass or power factor that rests on one, or itself changes by over 10%, or whose best doping isn't settled.", "The highest power factor is sought among the dopings of 10¹⁷ to 10²¹ per cm³ that give the coefficient the carriers' own sign, and leave the Fermi level within 0.5 eV of the gap. At 600 K it is still rising at one of those limits.", "The remaining notes are on the crystal's structure and ground state.", "The crystal's relaxation began in space group R3 with 16 atoms in the primitive cell, and ended within 0.03 Å of the higher symmetry of space group R32."]}, "run_times": {"this_property": ["r²SCAN+SOC single point with band energies, 8 runs (16 atoms, 32 k-points): from 24 s (bands at 4 k-points) to 3.1 min (bands at 80 k-points) on 16 vCPUs, summing to 12 min.", "Gaussian-process model of a hybrid's correction to the bands, 3 runs: 1 to 2 s each on 4 vCPUs (AMD EPYC), summing to 5 s.", "HSE06+SOC single point with band energies, 2 runs (16 atoms, 16 k-points, light settings): 9.3 min (bands at 12 k-points) and 16 min (bands at 18 k-points) on 16 vCPUs (AMD EPYC).", "BoltzTraP2, band interpolation and Boltzmann transport, 3 runs (16 atoms, 38 bands): from 60 s to 62 s (both of those: 297 irreducible k-points) on 4 vCPUs (Intel Xeon), summing to 3.1 min.", "BoltzTraP2, band interpolation and search for valleys (16 atoms, 38 bands, 65 irreducible k-points): 4 s on 4 vCPUs (Intel Xeon).", "Together these used 10 vCPU-hours."]}}